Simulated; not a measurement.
{"formula": "Ba3SmInS6", "space_group": "R-3c", "property": "infrared spectrum", "method": {"name": "r²SCAN+rVV10, from the harmonic vibrations at Γ and the Born charges, with the response to a field in r²SCAN", "program": "our DFT code", "known_error": "In our tests of r²SCAN on 200 measured infrared and Raman lines of 41 crystals, half of the frequencies were within 1.6% and nine in ten within 7%, soft ones worst, but no intensity was compared with a measurement; none of those tests used our PAW files with 4f in the core."}, "notes": ["By symmetry, the optical modes are 4A1g + 10Eg, seen in Raman spectra alone; 6A2u + 11Eu, seen in infrared spectra alone; and 5A1u + 6A2g, seen in neither.", "Only a few kinds of bond are examined in naming a mode's motion, so it may also stretch others.", "The lines are at their harmonic, transverse frequencies. Stability away from Γ wasn't calculated. Intensities are areas, averaged over directions and for a mole of the formula as it's written. A relative one has the largest as 100, and is null where symmetry forbids the line. Brackets give the direction of the field that is absorbed. Only the main shares of the kinetic energy are given.", "The remaining notes are on the crystal's structure and ground state.", "Sm is calculated as trivalent, with its 4f electrons held in the core, so their moment and levels are left out. Its PAW file is pslibrary's, regenerated with an added f projector that was set by agreement with VASP.", "Sm's empty 4f level may really lie below the conduction band, and narrow the gap.", "The gap in r²SCAN+rVV10 is usually too narrow, unless a real 4f level lies inside it."], "values": {"infrared_active_lines": 17, "strongest_line_cm-1": 178, "its_intensity_km_per_mol": 1594, "total_intensity_km_per_mol": 4715, "highest_polar_longitudinal_frequency_cm-1": 305, "lines": [{"frequency_cm-1": 61, "symmetry": "Eg", "relative_intensity": null, "raman_active": true, "kinetic_energy": "Sm 49%, Ba 35%, S 16%"}, {"frequency_cm-1": 70, "symmetry": "A1g", "relative_intensity": null, "raman_active": true, "kinetic_energy": "Ba 94%"}, {"frequency_cm-1": 71, "symmetry": "A2g", "relative_intensity": null, "raman_active": false, "kinetic_energy": "Ba 89%"}, {"frequency_cm-1": 76, "symmetry": "Eu (⊥ c)", "relative_intensity": 0, "raman_active": false, "kinetic_energy": "Ba 93%"}, {"frequency_cm-1": 77, "symmetry": "Eg", "relative_intensity": null, "raman_active": true, "kinetic_energy": "Ba 98%"}, {"frequency_cm-1": 78, "symmetry": "A2u (∥ c)", "relative_intensity": 0, "raman_active": false, "kinetic_energy": "Ba 93%"}, {"frequency_cm-1": 81, "symmetry": "Eu (⊥ c)", "relative_intensity": 0, "raman_active": false, "kinetic_energy": "In 51%, Ba 39%"}, {"frequency_cm-1": 85, "symmetry": "A2g", "relative_intensity": null, "raman_active": false, "kinetic_energy": "Ba 66%, Sm 28%"}, {"frequency_cm-1": 88, "symmetry": "A2u (∥ c)", "relative_intensity": 0, "raman_active": false, "kinetic_energy": "Ba 46%, Sm 32%, In 19%"}, {"frequency_cm-1": 89, "symmetry": "Eg", "relative_intensity": null, "raman_active": true, "kinetic_energy": "Ba 82%, Sm 15%"}, {"frequency_cm-1": 90, "symmetry": "A1u", "relative_intensity": null, "raman_active": false, "kinetic_energy": "Ba 81%"}, {"frequency_cm-1": 93, "symmetry": "Eu (⊥ c)", "relative_intensity": 5, "raman_active": false, "kinetic_energy": "Sm 53%, In 29%"}, {"frequency_cm-1": 107, "symmetry": "Eu (⊥ c)", "relative_intensity": 3, "raman_active": false, "kinetic_energy": "Ba 49%, In 29%, S 17%"}, {"frequency_cm-1": 114, "symmetry": "Eg", "relative_intensity": null, "raman_active": true, "kinetic_energy": "Ba 80%"}, {"frequency_cm-1": 119, "symmetry": "Eu (⊥ c)", "relative_intensity": 26, "raman_active": false, "kinetic_energy": "Ba 55%, In 29%"}, {"frequency_cm-1": 126, "symmetry": "A2g", "relative_intensity": null, "raman_active": false, "kinetic_energy": "S 47%, Ba 28%, Sm 26%"}, {"frequency_cm-1": 131, "symmetry": "A1u", "relative_intensity": null, "raman_active": false, "kinetic_energy": "In 61%, S 28%"}, {"frequency_cm-1": 134, "symmetry": "A2u (∥ c)", "relative_intensity": 3, "raman_active": false, "kinetic_energy": "S 92%"}, {"frequency_cm-1": 135, "symmetry": "A2g", "relative_intensity": null, "raman_active": false, "kinetic_energy": "S 62%, Sm 23%, Ba 16%"}, {"frequency_cm-1": 140, "symmetry": "A1g", "relative_intensity": null, "raman_active": true, "kinetic_energy": "S 95%"}, {"frequency_cm-1": 152, "symmetry": "A2u (∥ c)", "relative_intensity": 20, "raman_active": false, "kinetic_energy": "Sm 43%, In 31%, S 23%"}, {"frequency_cm-1": 153, "symmetry": "A1u", "relative_intensity": null, "raman_active": false, "kinetic_energy": "S 83%"}, {"frequency_cm-1": 157, "symmetry": "Eg", "relative_intensity": null, "raman_active": true, "kinetic_energy": "S 95%"}, {"frequency_cm-1": 168, "symmetry": "Eu (⊥ c)", "relative_intensity": 24, "raman_active": false, "kinetic_energy": "S 78%, In 16%"}, {"frequency_cm-1": 171, "symmetry": "Eu (⊥ c)", "relative_intensity": 30, "raman_active": false, "kinetic_energy": "S 82%, In 15%"}, {"frequency_cm-1": 178, "symmetry": "A2u (∥ c)", "relative_intensity": 100, "raman_active": false, "kinetic_energy": "S 66%, In 28%"}, {"frequency_cm-1": 182, "symmetry": "Eg", "relative_intensity": null, "raman_active": true, "kinetic_energy": "S 90%"}, {"frequency_cm-1": 194, "symmetry": "Eg", "relative_intensity": null, "raman_active": true, "kinetic_energy": "S 100%"}, {"frequency_cm-1": 220, "symmetry": "Eu (⊥ c)", "relative_intensity": 0, "raman_active": false, "kinetic_energy": "S 99%"}, {"frequency_cm-1": 221, "symmetry": "Eg", "relative_intensity": null, "raman_active": true, "kinetic_energy": "S 96%", "motion": "stretches Sm–S"}, {"frequency_cm-1": 231, "symmetry": "Eu (⊥ c)", "relative_intensity": 61, "raman_active": false, "kinetic_energy": "S 84%", "motion": "stretches Sm–S"}, {"frequency_cm-1": 233, "symmetry": "A2g", "relative_intensity": null, "raman_active": false, "kinetic_energy": "S 86%", "motion": "stretches Sm–S"}, {"frequency_cm-1": 240, "symmetry": "Eg", "relative_intensity": null, "raman_active": true, "kinetic_energy": "S 97%", "motion": "stretches In–S and Sm–S"}, {"frequency_cm-1": 244, "symmetry": "Eu (⊥ c)", "relative_intensity": 0, "raman_active": false, "kinetic_energy": "S 94%", "motion": "stretches In–S"}, {"frequency_cm-1": 244, "symmetry": "A1u", "relative_intensity": null, "raman_active": false, "kinetic_energy": "S 85%, In 15%", "motion": "stretches In–S"}, {"frequency_cm-1": 258, "symmetry": "Eg", "relative_intensity": null, "raman_active": true, "kinetic_energy": "S 94%", "motion": "stretches In–S and Sm–S"}, {"frequency_cm-1": 265, "symmetry": "Eu (⊥ c)", "relative_intensity": 22, "raman_active": false, "kinetic_energy": "S 93%", "motion": "stretches In–S"}, {"frequency_cm-1": 269, "symmetry": "A1g", "relative_intensity": null, "raman_active": true, "kinetic_energy": "S 100%"}, {"frequency_cm-1": 273, "symmetry": "A2u (∥ c)", "relative_intensity": 0, "raman_active": false, "kinetic_energy": "S 92%", "motion": "stretches In–S and Sm–S"}, {"frequency_cm-1": 296, "symmetry": "A2g", "relative_intensity": null, "raman_active": false, "kinetic_energy": "S 100%", "motion": "stretches In–S"}, {"frequency_cm-1": 305, "symmetry": "A1u", "relative_intensity": null, "raman_active": false, "kinetic_energy": "S 99%", "motion": "stretches Sm–S"}, {"frequency_cm-1": 314, "symmetry": "A1g", "relative_intensity": null, "raman_active": true, "kinetic_energy": "S 100%", "motion": "stretches In–S and Sm–S"}]}, "structure": {"cell": {"a": 12.119, "c": 13.909}, "sites": [["Ba", "18e", 0.38, 0, 0.25], ["Sm", "6a", 0, 0, 0.25], ["In", "6b", 0, 0, 0], ["S", "36f", 0.0271, 0.1847, 0.3847]], "relaxed_in": "r²SCAN+rVV10", "starting_structure": "a measured one from the Crystallography Open Database"}, "ground_state": {"method": "r²SCAN+rVV10", "program": "our DFT code", "energy_above_hull_meV_per_atom": 0, "magnetic_order_without_4f_moments": "none"}, "notes_on_the_results": {"notes": ["The Born charges, as means over directions and each element's atoms, are 2.77 for Ba, 3.58 for Sm, 3.33 for In and −2.54 for S. A line's dipole needn't follow from the mean Born charges, since their principal values run from 2.49 to 5.78 for Sm and from −2.87 to −1.95 for S."]}, "run_times": {"this_property": ["Our DFT code, r²SCAN+rVV10 finite-difference Γ-point phonons with their ground state (22 atoms, 32 k-points): 6.3 min on 16 vCPUs (AMD EPYC).", "Our DFT code, r²SCAN DFPT permittivity and Born charges with their ground state (22 atoms, 32 k-points, 144-point k-mesh for the field's response in a reduced basis): 3.9 min on 16 vCPUs (AMD EPYC).", "Together these used 2.7 vCPU-hours."]}}